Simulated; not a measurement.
{"fragment": "SiH3", "formula": "SiH3", "face": "NiSi(010)", "about": "Part of a network of reactions for the thermal atomic layer deposition of NiSi on itself. The slab was cut from the crystal at rev-vdW-DF2's lattice (a = 5.156, b = 3.364, c = 5.600 Å), and is 6.7 Å thick, with its lowest 40% of atoms held and Ni and Si outermost. In rev-vdW-DF2 its surface energy is 16% above that of the lowest face that was tried, (111), at chemical potentials midway between those of the film's equilibria with its two neighbouring solids. In rev-vdW-DF2's tests of this slab with Cl, CO and an adatom, a finer k-mesh than the energies' moved an energy of adsorption by up to 0.01 eV (0.9%), a wider cell (where the site was the same) by 0.05 eV (3.9%), and more held layers by 0.03 eV (2.3%), where the percentages are of those energies' mean size. Large adsorbates in the wide cell also shift the top atoms sideways, by up to 0.5 Å, which those tests don't cover. ", "method": "Plane-wave PAW DFT. rev-vdW-DF2 made the structures and vibrations, from starts that learned potentials proposed, and r²SCAN+rVV10, optB88-vdW and RPBE are single points on those structures. optB88-vdW is close kin to rev-vdW-DF2, so their agreement shows little, and RPBE has no dispersion, so it binds large fragments too weakly. A star marks what is adsorbed. Each fragment is alone in its cell on a clean face, where a film that grows is crowded and rough. Energies are electronic, with no zero-point energy unless they say so. The slab is Ni40Si40, with its lowest 32 atoms held, in a cell of 1.16 nm² by 22.5 Å, with a dipole correction. Its k-mesh is 2×2 shifted for structures and 3×3 shifted for energies, which are extrapolated from a Gaussian smearing of 0.2 eV. Each energy had a search for lower electronic states. rev-vdW-DF2's also tested for a magnet, and the other methods have spin only where it found one. Free molecules and solids were relaxed in rev-vdW-DF2 too, in cells and meshes of their own, and each method has one cutoff for them and the slab. Atoms count as bonded within 1.22 times the sum of their covalent radii plus 0.1 Å, and hollows of different stacking aren't told apart. Wavenumbers are with the slab held still, so by the reduced mass the stretch of a bond to one of its atoms is too low, by up to about half where that atom is much the lighter.", "search": "The learned potential PET-MAD relaxed 32 starts, which were made by docking it at random sites. It then tried 16 changes to the lowest. Another learned potential relaxed 96 more starts. DFT relaxed 6 of the proposed structures.", "known_errors": ["Against 9 binding energies of H, O and small molecules on Ru, Rh and Ir, derived from measurements, the mean absolute error was 0.33 eV (29% of the mean size) in rev-vdW-DF2, 0.49 (43%) in r²SCAN+rVV10, 0.33 (29%) in optB88-vdW and 0.29 (25%) in RPBE. In rev-vdW-DF2, all of them were too strong. RPBE's error is mostly that of NH₃ and two alkanes, which it binds too weakly or not at all. In rev-vdW-DF2, 7 differences between them of over 0.2 eV (0.61 on average) were 25% off, and 100% had the right sign. So rev-vdW-DF2 missed our pass mark (0.2 eV and 25%, with differences under 50% off and 85% right in sign). Trends between faces are barely tested. No measured case had a halogen, a precursor or a large ligand, or was on Mo or a compound.", "A random 75 early fragments were searched again, about three times as hard and from another seed. In rev-vdW-DF2 that found a state over 0.1 eV lower (3% of a mean formation energy) in 6 of them, by at most 0.8 eV. The larger ones among them had had about 50 to 65 starts on PET-MAD, where later ones have 112."], "first_starts_that_became_something_else_on_PET-MAD": {"SiH2* + H*": 2}, "formation_energy_eV": {"reaction": "SiH4(g) → SiH3* + 0.5 H2(g)", "rev-vdW-DF2": -0.88, "r²SCAN+rVV10": -1.03, "optB88-vdW": -0.8, "RPBE": -0.4, "range": "0.63 eV, 81% of their mean size (0.23 eV without RPBE)", "signs": "agree"}, "in_rev-vdW-DF2": {"bonded": "Si to 1 Ni and 1 Si; H to 1 Ni", "bonds_to_the_slab_Å": {"Si1–Si(s)": [2.38], "Si1–Ni(s)": [2.56], "H3–Ni(s)": [1.63]}, "own_bonds_Å": {"Si1–H2": 1.5, "Si1–H3": 1.62, "Si1–H4": 1.5}, "bader_charge_e": -0.05, "bader_charges_e": {"Si1": 1.77, "H2": -0.63, "H3": -0.55, "H4": -0.64}, "work_function_eV": {"clean": 5.01, "with_it": 4.9}, "d_band_centre_of_the_bonded_atoms_when_clean_eV": -1.77, "largest_move_of_a_slab_atom_Å": 0.21, "wavenumbers_cm-1": "107 122 268 348 403 635 720 868 1353 1465 2095 2110", "poses_and_their_eV_above_it_on_the_structures_mesh": [["Si to 1 Ni and 1 Si; H to 1 Ni", 0.0], ["Si to 2 Ni and 1 Si; H to 1 Ni", 0.07], ["Si to 1 Ni and 1 Si; H to 1 Ni", 0.15], ["Si to 2 Ni and 1 Si; H to 1 Ni (×2)", 0.21]], "structure_Å": "Si1 0.00 0.00 1.85; H2 -0.05 1.14 2.82; H3 -1.60 -0.22 1.70; H4 0.41 -1.24 2.58; Si(s) 1.52 0.43 0.07; Ni(s) -1.82 -0.47 0.11"}, "doubts": ["Some of these results are doubtful; see the notes after them."], "notes_on_the_results": {"doubts": ["It has a pose 0.10 eV lower in rev-vdW-DF2 that counts as broken, though its Si–H distance is only 2.08 Å, so its energy depends on where a bond is taken to end.", "In DFT 2 of its 6 starts didn't stay whole, and the lowest of those became SiH2* + H*, so this minimum may be a high and short-lived one, whose energy is no guide to how strongly the face binds it."]}, "run_times": ["a search for a fragment's poses with the learned potential PET-MAD (84 atoms): 273 s on 16 vCPUs (Intel Xeon).", "relaxations with a learned potential, and not DFT (84 atoms): 12 s on one shared H100.", "rev-vdW-DF2 relaxation of a slab, 7 runs (80 to 84 atoms): 40 to 91 s each on 16 vCPUs (AMD EPYC, Intel Xeon).", "rev-vdW-DF2 single point on a slab, with a search for lower electronic states, 4 runs (80 to 84 atoms): 25 to 297 s each on 16 vCPUs (AMD EPYC, Intel Xeon).", "r²SCAN+rVV10 single point on a slab, with a search for lower electronic states, 2 runs (80 to 84 atoms): 155 to 243 s each on 16 vCPUs (AMD EPYC, Intel Xeon).", "optB88-vdW single point on a slab, with a search for lower electronic states, 2 runs (80 to 84 atoms): 48 to 81 s each on 16 vCPUs (Intel Xeon).", "RPBE single point on a slab, with a search for lower electronic states, 2 runs (80 to 84 atoms): 28 to 73 s each on 16 vCPUs (AMD EPYC, Intel Xeon).", "rev-vdW-DF2 force constants of an adsorbate by finite differences in the DFT code (84 atoms): 270 s on 16 vCPUs (AMD EPYC)."]}